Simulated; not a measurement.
{"formula": "NbRh4Ga3", "space_group": "Pmma", "property": "relaxed structure and formation energy", "method": {"name": "r²SCAN", "program": "dft", "known_error": "On alloys and other crystals with few anions or none in our tests, it missed measured formation enthalpies by 0.05 eV per atom and volumes by 1.5% on average. Its competing phases and elements may have used any of our builds. Put on one zero, their energies agreed within 0.13 meV per atom in nine of ten, but about one magnetic run in fifty ended in another state."}, "notes": ["A learned potential took the relaxation's first steps, and DFT finished it. No distortion of lower symmetry was looked for, except any that an order of spins or orbitals brings, so the crystal may be unstable against one.", "The hull is built from a list of measured and predicted phases of these elements, in the same method. Most of those were relaxed by a learned potential and then loosely by DFT, which in a few left the potential's cell as it was.", "In our tests the cohesive energies of 22 transition metals missed by 0.4 eV per atom on average, and a compound carries its elements' errors in proportion.", "The states at the Fermi level are averaged over about 0.1 eV.", "A label such as Rh1 counts that element's sites, in the structure's order.", "The formation energy is relative to bcc Nb, fcc Rh and α-Ga.", "Our list of phases has no other structure of this formula, so none was compared."], "values": {"formation_energy_eV_per_atom": -0.663, "energy_above_hull_meV_per_atom": 44, "cohesive_energy_eV_per_atom": 5.25, "band_gap_eV": 0.0, "states_at_fermi_level_per_eV_per_atom": 0.54, "unenhanced_sommerfeld_coefficient_mJ_per_K2_per_mol_of_atoms": 1.27, "density_g_per_cm3": 10.39, "volume_Å3_per_atom": 14.25, "magnetic_order": "none", "dimensions_of_bonding": 3, "is_polar": false, "nearest_neighbours_Å": {"Rh–Ga": 2.6, "Nb–Rh": 2.67}, "neighbours": {"Nb": "8 Rh (4 at 2.67 and 4 at 2.68 Å) and 4 Ga (2 at 2.90 and 2 at 2.98 Å)", "Rh1": "6 Ga (2 at 2.64, 2 at 2.65 and 2 at 2.66 Å), 2 Nb at 2.67 Å and 4 Rh (1 at 2.85, 2 at 2.94 and 1 at 2.95 Å)", "Rh2": "6 Ga at 2.60 to 2.73 Å, 2 Nb at 2.68 Å and 4 Rh (1 at 2.82, 2 at 2.94 and 1 at 2.99 Å)", "Ga1": "8 Rh (4 at 2.63 and 4 at 2.65 Å), 2 Nb at 2.90 Å and 2 Ga at 2.97 Å", "Ga2": "8 Rh (2 at 2.63, 4 at 2.66 and 2 at 2.73 Å), 2 Ga at 2.90 Å and 2 Nb at 2.98 Å", "Ga3": "8 Rh (2 at 2.60, 4 at 2.64 and 2 at 2.67 Å) and 4 Ga (2 at 2.90 and 2 at 2.97 Å)"}, "lowest_mixture_of_other_formulas": [{"formula": "RhGa", "space_group": "Pm-3m", "share_of_atoms": 0.5, "formation_energy_eV_per_atom": -0.727, "structure_is_from": "the Materials Project"}, {"formula": "Rh2NbGa", "space_group": "I4/mmm", "share_of_atoms": 0.5, "formation_energy_eV_per_atom": -0.687, "structure_is_from": "Alexandria"}], "energy_above_that_mixture_meV_per_atom": 44}, "structure": {"cell": {"a": 8.816, "b": 5.803, "c": 4.458}, "sites": [["Nb", "2a", 0, 0, 0], ["Rh", "4h", 0, 0.2543, 0.5], ["Rh", "4k", 0.25, 0.2574, 0.0625], ["Ga", "2b", 0, 0.5, 0], ["Ga", "2e", 0.25, 0, 0.5489], ["Ga", "2f", 0.25, 0.5, 0.5533]], "relaxed_in": "r²SCAN", "before_relaxation": {"source": "a calculated one from the Alexandria database", "space_group": "Pmma", "cell": {"a": 8.91, "b": 5.851, "c": 4.506}, "sites": [["Nb", "2a", 0, 0, 0], ["Rh", "4h", 0, 0.2544, 0.5], ["Rh", "4k", 0.25, 0.2572, 0.0651], ["Ga", "2b", 0, 0.5, 0], ["Ga", "2e", 0.25, 0, 0.5527], ["Ga", "2f", 0.25, 0.5, 0.5555]]}}, "notes_on_the_results": {"notes": ["No lower state came from starting with parallel or opposed spins."]}, "run_times": {"relaxation_and_ground_state": ["The learned potential PET-MAD, first guess at the structure, which DFT may not use (16 atoms): 10 s on 4 vCPUs (AMD EPYC).", "r²SCAN single point, 2 runs (16 atoms): 25 s (144 k-points, light settings) and 36 s (48 k-points, spin-polarised) on 4 vCPUs (Intel Xeon).", "r²SCAN single point, 9 runs: from 12 s (16 atoms, 144 k-points, spin-polarised, light settings) to 27 s (32 atoms, 72 k-points, spin-polarised, light settings) on 16 vCPUs (Intel Xeon), summing to 2.9 min.", "r²SCAN relaxation (16 atoms, 180 k-points, 6 steps): 21 s on 16 vCPUs (Intel Xeon).", "r²SCAN single point with band energies (16 atoms, 210 k-points, bands at 192 k-points): 17 s on 16 vCPUs (Intel Xeon).", "Together these used 62 vCPU-minutes."]}}